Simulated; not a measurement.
{"formula": "Ca2ZnMoN4", "space_group": "Pmn2_1", "property": "large polarons", "method": {"name": "r²SCAN, by Fröhlich's model and Feynman's solution of it, from the band masses, the Born charges and the vibrations at Γ", "program": "dft", "known_error": "In our tests on six simple semiconductors and halides, the electrons' coupling lay within 20% of the value that follows from measurements in five (listed by Devreese, arXiv:cond-mat/0004497) and was half of it in CuCl (whose measured phonon we took from memory), and holes, edges of d or f bands and compounds of Pb, Bi or Po weren't tested."}, "notes": ["Masses are in electron masses, at the polar phonons' energy from each band edge, and α is the Fröhlich coupling. The model leaves out short-range forces, which can trap a carrier whatever its α.", "Here k is in the reciprocal vectors of the cell that is given.", "The remaining notes are on the crystal's structure and ground state.", "The gap in r²SCAN is typically 20 to 30% too narrow, by our tests."], "caution": "Some of these results are doubtful; see the notes after them.", "structure": {"cell": {"a": 6.979, "b": 6.316, "c": 5.451}, "sites": [["Ca", "4b", 0.2477, 0.1837, 0], ["Zn", "2a", 0, 0.3357, 0.4855], ["Mo", "2a", 0, 0.661, 0.9794], ["N", "2a", 0, 0.3984, 0.1231], ["N", "2a", 0, 0.6223, 0.6465], ["N", "4b", 0.2296, 0.8106, 0.0518]], "relaxed_in": "r²SCAN", "starting_structure": "a calculated one from the Alexandria database"}, "values": {"electron_frohlich_coupling": 2.35, "electron_polaron_binding_meV": 150, "electron_polaron_mass_m_e": 3.9, "hole_frohlich_coupling": 2.75, "hole_polaron_binding_meV": 176, "hole_polaron_mass_m_e": 7.6, "mean_longitudinal_polar_phonon_meV": 62}, "ground_state": {"method": "r²SCAN", "program": "dft", "energy_above_hull_meV_per_atom": 41, "magnetic_order": "none"}, "notes_on_the_results": {"notes": ["ε∞ is 5.62 and ε₀ is 12.9, and 1/ε∞ − 1/ε₀, as a mean over directions, is 0.0992. The longitudinal polar modes that screen most lie between 30 and 103 meV. One mean stands for them only roughly.", "Electrons, at a point near k = (0, 0.3, 0): the conductivity mass is 2.4, and α uses ⟨√m⟩² = 2.4. Summed over the polar modes, α is 2.35, and with a mean phonon of 62 meV the length √(ħ/2mω) is 5.1 Å. The polaron is bound by 150 meV, and its mass is 3.9. So heavy a carrier, with so short a length, may really be a small polaron, which this model doesn't describe. At 0.28 Å⁻¹ from this edge the band is still within 0.03 eV of it, where even the heaviest fitted mass would put it 0.08 eV away. So the band is flatter along that way than the model takes it to be, or has another valley there, and these carriers' values are rough. Another valley at a point near k = (0.28, 0, 0), 0.06 eV further from the gap, is left out.", "Holes, at the zone-boundary point k = (0.5, 0.5, 0): the conductivity mass is 4.2, and α uses ⟨√m⟩² = 3.2, over 2 bands. Summed over the polar modes, α is 2.75, and with a mean phonon of 61 meV the length √(ħ/2mω) is 4.4 Å. The polaron is bound by 176 meV, and its mass is 7.6. The bands' mixing, which is left out, would make the polaron heavier. By direction and band, the masses run from about 1.4 to 11 or more, so one mass stands for them only roughly. So heavy a carrier, with so short a length, may really be a small polaron, which this model doesn't describe. Many carriers would lie further from the edge than the band was followed, so the conductivity mass and the polaron's mass are rough.", "Each band within 0.12 eV of an edge is calculated out to 0.4 Å⁻¹ from it, and interpolated smoothly between the calculated directions. The conductivity mass is from the carriers' mean squared speed in those bands, by Boltzmann's weights. Their kT is set to two fifths of the phonons' energy, so that a parabolic band's current would be carried at that energy.", "For the coupling and the range of masses, a band is taken as a parabola in each direction, which understates α and the polaron's mass where it flattens further out. Where it doesn't reach the phonons' energy, the parabola is fitted where it comes nearest to that, and is rough. In the coupling, a split-off band counts by its Boltzmann factor at 300 K, or is left out if it's over 0.04 eV away and flat in some direction. A polaron's mass is the conductivity mass times the factor that Feynman's whole solution gives for the ellipsoid that best fits its band.", "In this method a strain lowers the structure's energy, so it is mechanically unstable, and these values are for it undistorted."]}, "run_times": {"this_property": ["r²SCAN DFPT Γ-point phonons, permittivity and Born charges with their ground state (16 atoms, 72 k-points, further k-points of its own for the field's response): 73 s on 16 vCPUs (Intel Xeon).", "r²SCAN single point with band energies, 2 runs (16 atoms, 48 k-points): 17 s (bands at 56 k-points) and 32 s (bands at 98 k-points) on 16 vCPUs (Intel Xeon).", "r²SCAN single point with band energies, 6 runs (16 atoms, 48 k-points): from 19 s (bands at 7 k-points) to 22 s (bands at 10 k-points) on 4 vCPUs (Intel Xeon), summing to 2.0 min.", "r²SCAN single point with band energies, 10 runs (16 atoms, 48 k-points): from 14 s (bands at 10 k-points) to 88 s (bands at 338 k-points) on 4 vCPUs (Intel Xeon), summing to 6.0 min.", "Together these used 65 vCPU-minutes."]}}